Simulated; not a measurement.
{"formula": "V2O3F", "space_group": "Amm2", "property": "refractive index and optical absorption", "method": {"name": "r²SCAN+U by independent particles, moved to HSE06's gap, without excitons, local fields, phonons or spin–orbit coupling", "program": "dft", "known_error": "We have no test on magnets, and in our tests on 54 other crystals with direct gaps over 1.2 eV, it missed the refractive index measured below the gap by 3% on average."}, "notes": ["HSE06 can hold up moments and open a false gap in a compound that is really a metal, as many with one d electron or a mixed valence are.", "The onsets share the error of HSE06's gap. In our tests on seven magnetic oxides of Ti or V, HSE06's gap was 0.9 to 2.2 eV wider than the measured one.", "Coordinates of k are in the reciprocal axes of the conventional cell.", "The remaining notes are on the crystal's structure and ground state.", "In our tests on oxides, the gap in r²SCAN with a U missed measured ones by 0.5 eV on average, and was about as often too wide as too narrow.", "r²SCAN+U can choose the wrong magnetic order, or give one to a crystal that really has none."], "caution": "Some of these results are doubtful; see the notes after them.", "values": {"refractive_index_at_long_wavelengths": 2.49, "electronic_permittivity": 6.2, "refractive_index_at_589_nm": 3.22, "refractive_index_at_589_nm_by_polarisation": {"along a": 3.19, "along b": 3.43, "along c": 3.01}, "birefringence_at_long_wavelengths": 0.205, "birefringence_at_589_nm": 0.42, "abbe_number": null, "onset_of_direct_absorption_at_1_per_μm_eV": 2.12, "onset_above_band_gap_eV": 0.1, "onset_of_direct_absorption_at_10_per_μm_eV": 2.24, "direct_absorption_at_589_nm_per_μm": 0.43, "efficiency_of_an_ideal_solar_cell_0.5_μm_thick_by_direct_absorption_percent": 19.3}, "structure": {"cell": {"a": 11.881, "b": 6.284, "c": 6.785}, "sites": [["V", "2a", 0, 0, 0], ["V", "2b", 0.5, 0, 0.094], ["V", "4c", 0.1246, 0, 0.5487], ["V", "4c", 0.2504, 0, 0.9967], ["V", "4c", 0.3746, 0, 0.5434], ["O", "2a", 0, 0, 0.741], ["O", "2b", 0.5, 0, 0.3487], ["O", "4c", 0.2491, 0, 0.7399], ["O", "8f", 0.1254, 0.194, 0.0417], ["O", "8f", 0.3753, 0.1936, 0.0445], ["F", "2a", 0, 0, 0.3445], ["F", "2b", 0.5, 0, 0.7401], ["F", "4c", 0.2508, 0, 0.3458]], "relaxed_in": "r²SCAN+U (U = 1 eV on V)", "starting_structure": "a calculated one from the Materials Project"}, "ground_state": {"method": "r²SCAN+U", "program": "dft", "energy_above_hull_meV_per_atom": 3, "magnetic_order": "ferromagnetic"}, "notes_on_the_results": {"notes": ["Every transition is moved up by 1.34 eV, which makes the least direct gap 2.09 eV, as in HSE06. The band gap in HSE06 is 2.02 eV, and without phonons nothing is absorbed between the two.", "The transition across r²SCAN+U's least direct gap, at the zone-boundary point k = (0, 0, 1), is forbidden or nearly so: its Kane energy 2|p|²/m is under 0.01 eV. No transition at that point up to 3.0 eV higher has a mean Kane energy of 1 eV.", "The polarisations' onsets lie close together: their spread, from where one reaches 1 per μm to where all do, is 0.02 eV.", "Up to 9 eV, the mean ε₂, smoothed by 0.1 eV, has peaks of 7.3 at 2.6 eV, 5.1 at 5.7 eV and 4.9 at 6.4 eV.", "Light of 589 nm lies above the direct gap, so the index there is the real part of a complex one, which we haven't tested and which can change fast with the wavelength. The mean index rises by 0.2282 from 656 to 486 nm, for an Abbe number of 9.8, which doesn't count, since the crystal absorbs at or near those wavelengths.", "Sunlight (AM1.5G) offers 14.1 mA/cm² above the band gap of 2.02 eV, of which a film 500 nm thick on a mirror, with no reflection at its front, absorbs 12.2 by direct transitions. With only the radiative loss of a perfect absorber with that gap, a film's efficiency would be 19.3%. That is as uncertain as the absorption near the edge.", "The shift exceeds the gap that it corrects, so the strength of the absorption near the edge is uncertain. Where that absorption is strong, the index is uncertain too, even at long wavelengths. In a magnet one shift for all transitions is crude, and those within an ion's own shell, which colour many such crystals, are missing."]}, "run_times": {"this_property": ["HSE06 single point with band energies (24 atoms, 30 k-points, bands at 8 k-points, spin-polarised): 2.0 min on 16 vCPUs (Intel Xeon).", "r²SCAN+U single point with independent-particle optics (24 atoms, 144 k-points, 209 bands, k·p interpolation between the k-points, spin-polarised): 82 s on 16 vCPUs (AMD EPYC).", "r²SCAN+U single point with independent-particle optics (24 atoms, 144 k-points, 1 k-point for the optics, 70 empty bands, spin-polarised): 1.9 min on 16 vCPUs (AMD EPYC).", "Together these used 84 vCPU-minutes."]}}